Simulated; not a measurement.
{"formula": "MnWN2", "space_group": "Pbcm", "property": "band gap and magnetic moments under pressure", "method": {"name": "r²SCAN, from cells of slightly less and more volume with the shape and atoms relaxed, at 0 K", "program": "dft", "known_error": "In our tests of r²SCAN on nine mostly stiff crystals without moments, the gap's dE/d ln V was on average 1.0 eV from the measured one and its dE/dP 7 meV per GPa, though a soft crystal's error per GPa can be many times that, and those tests say nothing of a magnet's slopes."}, "notes": ["The slopes leave out spin–orbit coupling, which can change them.", "The remaining notes are on the crystal's structure and ground state.", "r²SCAN can choose the wrong magnetic order, or give one to a crystal that really has none."], "caution": "The crystal's structure or ground state is in some doubt; see the notes after the results.", "structure": {"cell": {"a": 2.9, "b": 5.04, "c": 11.113}, "sites": [["Mn", "4c", 0.2087, 0.25, 0], ["W", "4d", 0.2504, 0.2498, 0.25], ["N", "8e", 0.2524, 0.5828, 0.133]], "relaxed_in": "r²SCAN", "starting_structure": "a calculated one from the Alexandria database"}, "values": {"gap_slope_with_pressure_meV_per_GPa": 7.2, "gap_slope_with_log_volume_eV": -1.91, "least_direct_gap_slope_with_log_volume_eV": 2.38, "log_moment_slope_with_log_volume": 0.39, "hydrostatic_bulk_modulus_GPa": 267}, "ground_state": {"method": "r²SCAN", "program": "dft", "energy_above_hull_meV_per_atom": 0, "band_gap_eV": 0.59, "band_gap_with_spin_orbit_eV": 0.58, "magnetic_order": "antiferromagnetic"}, "notes_on_the_results": {"notes": ["With 2% less and more volume (steps of 0.02 in ln V), and the shape and atoms relaxed, in the same magnetic order, the pressure changes by +5.56 and −5.11 GPa, which is a bulk modulus of 267 GPa. Each 1% of volume changes a by 0.33%, b by 0.32% and c by 0.35%.", "The r²SCAN gap changes by +38 meV when squeezed and by −39 meV when stretched, so dE/d ln V is −1.91 eV and dE/dP is 7.2 meV per GPa.", "The least direct gap changes by −50 meV when squeezed and by +45 meV when stretched, so its dE/d ln V is 2.38 eV and its dE/dP is −8.9 meV per GPa.", "The integral of the spin density's size, which is 1.13 μB per atom, changes by −0.80% when squeezed and by +0.76% when stretched, so d ln m/d ln V is 0.39.", "The remaining notes are on the crystal's structure and ground state.", "The crystal's relaxation began in space group P6_3/mmc with 8 atoms in the primitive cell, and didn't keep that symmetry.", "A non-collinear magnetic order, of which none was calculated, is likely to be lower.", "Without a U, the gap in r²SCAN of a compound with moments on an open d shell can be several times too narrow."]}, "run_times": {"this_property": ["r²SCAN relaxation in a fixed cell, 6 runs (32 atoms, 120 k-points, spin-polarised): from 29 s (1 step) to 96 s (5 steps) on 16 vCPUs (Intel Xeon), summing to 5.9 min.", "r²SCAN single point with band energies, 3 runs (32 atoms, 120 k-points, bands at 41 k-points, spin-polarised): 41 to 47 s each on 16 vCPUs (Intel Xeon), summing to 2.2 min.", "Together these used 2.2 vCPU-hours."]}}